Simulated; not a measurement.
{"formula": "Cu2GeSe3", "space_group": "Imm2", "property": "core-level shift in X-ray photoemission", "of": {"line": "Ge 3d", "reference": "germanium, in space group 227"}, "method": {"name": "r²SCAN without spin–orbit coupling, with a core electron lifted to the Fermi level on one atom in a supercell of 48 atoms, and the valence electrons relaxed (ΔSCF). Our own script subtracts the reference crystal's result", "program": "VASP 6.6.1, with our DFT code and pydefect 0.10.1 for a charged supercell's images", "known_error": "In our tests on 43 lines of metals it missed the measured shifts by 0.3 eV on average, and Pd's and Pt's in intermetallics were about 0.6 too high."}, "notes": ["The reference is counted from its valence band's top, so the shift is higher than it would be from its Fermi level, by up to its gap. The reference's hole is corrected for its periodic images, and that is subtracted with it.", "A positive shift is a higher binding energy than the reference's. The initial-state part is from the level's depth in the ground state, and the screening part is positive where the hole is screened less well than in the reference. Satellites, vibrations and surfaces are left out.", "The level's depth is from the crystal's own cell, and the screening part from two runs of the supercell with the same settings, with the hole and without. There the hole's atom is a species of its own, and the others may have softer PAW files.", "The reference was calculated at its measured structure.", "The remaining notes are on the crystal's structure and ground state.", "r²SCAN puts Cu's and Ag's filled d levels too high, so such a compound's gap is typically 0.6 to 1.1 eV too narrow, and can close."], "structure": {"cell": {"a": 3.986, "b": 11.727, "c": 5.537}, "sites": [["Cu", "4d", 0, 0.3327, 0], ["Ge", "2a", 0, 0, 0.0293], ["Se", "2b", 0, 0.5, 0.255], ["Se", "4d", 0, 0.1699, 0.2629]], "relaxed_in": "r²SCAN", "starting_structure": "a calculated one from the Materials Project"}, "values": {"binding_energy_from_the_fermi_level_eV": 30.29, "binding_energy_shift_eV": 0.93, "initial_state_part_eV": 1.27, "screening_part_eV": -0.33, "counted_from": "the Fermi level", "reference_counted_from": "the valence band's top"}, "ground_state": {"method": "r²SCAN", "program": "our DFT code", "energy_above_hull_meV_per_atom": 12, "magnetic_order": "none"}, "run_times": {"this_property": ["Our DFT code, r²SCAN DFPT permittivity and Born charges with their ground state (2 atoms, 9×9×9 k-mesh, further k-points of its own for the field's response): 6 s on 4 vCPUs (AMD EPYC).", "pydefect, image-charge correction: 3 s on 4 vCPUs (AMD EPYC).", "Its runs, timed or not, include those on its reference."]}}